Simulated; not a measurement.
{"formula": "V4Pd5Pt4", "space_group": "I4/m", "property": "magnetic ordering temperature, exchange couplings and magnons", "method": {"name": "r²SCAN linear response, with a classical Monte Carlo", "program": "The DFT code and UppASD 6.0.2"}, "notes": ["The spins are turned slightly, with all the electrons free to relax, and the energy is mapped on E = −Σ J e·e over pairs of unit vectors, so a positive J favours parallel spins.", "The Curie–Weiss temperature is much rougher than an ordering temperature, and can have the wrong sign where couplings compete.", "A coupling's neighbours are the number of such pairs that an atom of its first site has, on average.", "The values leave out spin–orbit coupling.", "The remaining notes are on the crystal's structure and ground state.", "r²SCAN can give a metal moments that are too large, or that the real one lacks, and can choose the wrong order."], "caution": "Some of these results are doubtful; see the notes after them.", "structure": {"cell": {"a": 9.839, "c": 3.921}, "sites": [["V", "8h", 0.1503, 0.2363, 0], ["Pd", "2a", 0, 0, 0], ["Pd", "8h", 0.3103, 0.4547, 0], ["Pt", "8h", 0.0844, 0.6239, 0]], "relaxed_in": "r²SCAN", "starting_structure": "a calculated one from the Alexandria database"}, "values": {"neel_temperature_K": 102, "mean_field_temperature_K": 286, "curie_weiss_temperature_K": 184, "model_keeps_the_order": true, "magnon_bandwidth_meV": 191, "mean_spins_with_what_they_induce_μB": {"V": 1.69}, "chief_couplings": [{"pair": "V–V", "distance_Å": 2.79, "neighbours": 2, "spins": "parallel", "J_meV": 34.1}, {"pair": "V–V", "distance_Å": 3.9, "neighbours": 2, "spins": "opposed", "J_meV": -7.3}, {"pair": "V–V", "distance_Å": 3.92, "neighbours": 2, "spins": "parallel", "J_meV": -5.1}, {"pair": "V–V", "distance_Å": 4.66, "neighbours": 4, "spins": "opposed", "J_meV": -2.1}, {"pair": "V–V", "distance_Å": 5.51, "neighbours": 1, "spins": "parallel", "J_meV": 7.7}, {"pair": "V–V", "distance_Å": 5.53, "neighbours": 4, "spins": "opposed", "J_meV": 2.5}, {"pair": "V–V", "distance_Å": 5.97, "neighbours": 1, "spins": "parallel", "J_meV": -4.8}]}, "ground_state": {"method": "r²SCAN", "program": "dft", "energy_above_hull_meV_per_atom": 64, "magnetic_order": "antiferromagnetic"}, "notes_on_the_results": {"notes": ["In this calculation it is a metal.", "All of one atom's couplings add up to: V +74.0 meV. In such a sum each counts as positive where it favours this order. The model fades them out between 12 and 24 Å, and each sum is of the faded ones, though the chief couplings are given whole. In the model, parallel spins lie 13 meV per spin above this order, with the structure held.", "In the model this order is stable against every small turn, so no spiral, canting or other order lies lower.", "In one direction its order has next to no stiffness, since its layers or chains are hardly coupled or since couplings cancel, and a lone layer or chain of such spins never quite orders. So the Monte Carlo's figure is only an estimate: the temperature at which the order spreads across the finite sample that was simulated, or across one of its layers. Whether and where the real crystal orders would depend on its anisotropy and on quantum fluctuations, which are left out. Couplings that oppose this order cancel 44% of those that favour it. The Monte Carlo's figure is sensitive to errors in that share.", "The magnons are from linear spin-wave theory without anisotropy, and long waves travel at 2.0 km/s in the fastest direction. The long waves' speed in the slowest direction couldn't be settled. But the long waves depend too much on distant couplings for that to be given as a value. The higher magnons would be broadened by the electrons' spin flips.", "The response is on a k-mesh of 648 points, with a smearing of 0.1 eV.", "A metal's distant couplings converge slowly. In our test on 142 metals of up to 16 atoms, by the force theorem, a k-mesh 1.5 times as fine, with the couplings faded out by 36 Å, changed the mean-field temperature by a median 1%. It changed those stiffnesses and magnon speeds that we would give as values by a median 3%, and one in ten by over 14%, and it reversed the order's stability against small turns in 9 of the metals."]}, "run_times": {"this_property": ["r²SCAN single point (13 atoms, 81 k-points, spin-polarised, light settings): 36 s on 4 vCPUs (Intel Xeon).", "r²SCAN single point with exchange couplings (13 atoms, 648 k-points, spin-polarised): 11 min on 16 vCPUs (Intel Xeon).", "UppASD, classical Heisenberg Monte Carlo temperature scan with the model's ground state and spin waves (4 spins and 2,472 couplings per cell, supercells of some thousands of spins): 8.5 min on 4 vCPUs (AMD EPYC).", "Together these used 3.4 vCPU-hours."]}}